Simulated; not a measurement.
{"formula": "U2Tc3Si5", "space_group": "P4/mnc", "property": "Bader charges", "method": {"name": "r²SCAN, with Bader's analysis of the density", "program": "our DFT code", "known_error": "In our tests on over 100 crystals, our DFT code's and VASP's mean charges of an element differed by 0.01 e in the median, and by about 0.3 e at most, in perchlorates, where our DFT code's match a calculation with all the electrons."}, "notes": ["Sites are numbered by element in the order of the structure's list, and are given only where an element's atoms differ by 0.05 e or more.", "A Bader charge is not an oxidation state: in a salt it's usually smaller, and in an alloy it also counts how the atoms share the space.", "Our own script averages the atoms' charges, and gives any maximum of the density on a bond between two like atoms of a non-metal or metalloid to those atoms.", "Electrons between the atoms, as in an electride, count as an atom's unless the density has a maximum there.", "The values leave out spin–orbit coupling.", "The remaining notes are on the crystal's structure and ground state.", "A partly filled 5f shell has several states in r²SCAN, and a calculation can end in one that is up to 0.1 eV per atom above the lowest, with another gap and another ranking of the magnetic orders. In our tests, r²SCAN's volumes for metals with moments on uranium ran from 4% too small to 7% too large.", "DFT can miss strong correlation in the 5f bands of uranium, so the real states at the Fermi level may be quite different.", "r²SCAN can give a metal moments that are too large, or that the real one lacks, and can choose the wrong order."], "caution": "The crystal's structure or ground state is in some doubt; see the notes after the results.", "values": {"mean_charges_e": {"U": 1.45, "Tc": -0.48, "Si": -0.29}, "charges_of_unlike_sites_e": {"Tc1": -0.41, "Tc2": -0.51, "Si1": -0.44, "Si2": -0.29, "Si3": -0.23}, "mean_basin_volumes_Å3": {"U": 20.0, "Tc": 16.8, "Si": 14.8}}, "structure": {"cell": {"a": 10.987, "c": 5.453}, "sites": [["U", "8h", 0.0742, 0.2357, 0], ["Tc", "4d", 0, 0.5, 0.25], ["Tc", "8h", 0.3561, 0.6236, 0], ["Si", "4e", 0, 0, 0.2459], ["Si", "8g", 0.1725, 0.6725, 0.25], ["Si", "8h", 0.1848, 0.4762, 0]], "relaxed_in": "r²SCAN", "starting_structure": "a calculated one from the Materials Project"}, "ground_state": {"method": "r²SCAN", "program": "our DFT code", "energy_above_hull_meV_per_atom": 0, "magnetic_order": "antiferromagnetic", "kind_of_order_is_decided_in_this_method": false}, "notes_on_the_results": {"notes": ["The remaining notes are on the crystal's structure and ground state.", "Learned potentials relaxed some other structures of this formula and put them higher, and DFT didn't calculate them, so one may still be lower.", "The ground state's moments on uranium are the spins alone, without the orbital moments that spin–orbit coupling brings. The real moments on uranium, and their order, may be quite different, and in many such metals they vanish.", "The magnetic order is undecided, since the lowest states are too close to rank with confidence."]}, "run_times": {"this_property": ["Our DFT code, r²SCAN single point with Bader charges (40 atoms, 160 k-points, spin-polarised): 6.6 min on 16 vCPUs (AMD EPYC)."]}}